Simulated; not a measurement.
{"property": "core-level binding energies and their shifts (XPS)", "surface": "Si₀.₅Ge₀.₅(100), with OH on each dimer's Si and H on its Ge, on alternate sides of the row", "species": "RuO4 (ruthenium tetroxide), adsorbed whole. 2 of its O are each bonded to 1 Si of the surface. Within the slab 1 Ge–Si bond opened and 1 Ge–O bond formed.", "structure_from": "r²SCAN+rVV10 in our DFT code relaxed it, after a search with a learned potential. It's the lowest structure found in which the adsorbate stays whole, but the search also met a lower product of a reaction. In that functional it lies at -2.47 eV from the clean slab and the free adsorbate.", "series": ["Core levels after adsorption of compounds of Ru on Si₀.₅Ge₀.₅(100), with OH on each dimer's Si and H on its Ge, on alternate sides of the row, changing the ligands", "Core levels after adsorption of RuO4 on the hydroxylated (100) faces of Si and Ge, changing the share of Ge", "Core levels after adsorption of RuO4 on Si₀.₅Ge₀.₅(100), changing how the surface is ended"], "slab": "The slab was cut from the bulk crystal, with 7 atomic layers and an H-capped back. The lowest 2 layers and their H are held. The best arrangements from annealing with the learned potential PET-MAD-S were at most 0.01 eV lower in DFT. Here its cell has 28 Si, 28 Ge, 24 H, 8 O and Ru in all, on 1.22 nm², which makes 0.82 of the added species per nm². The alloy is one random arrangement, with each layer half Ge and every dimer Si–Ge, whereas Ge gathers at a real face.", "definition": "A binding energy is the energy that takes one electron out of that atom's core shell, with the other electrons relaxed and the nuclei held, as in the main line of an X-ray photoelectron spectrum (XPS). It counts from the clean face's vacuum level, with the substrate's own lines held where they are on the clean face, as spectra are aligned in practice. A measured spectrum counts from the sample's Fermi level, and so lies several eV lower, so it's the distances between the lines here, the substrate's included, that compare with one. A shift is this line less the other, so that a positive one is a higher binding energy. Its initial-state part is the change in the depth of the shell's Kohn–Sham level without a hole, and its final-state part is the rest, which is negative where the hole is better screened. Satellites, multiplets and vibrations are left out.", "method": "Plane-wave PAW DFT in VASP 6.6.1, in r²SCAN, HSE06 and PBEsol, all on that one structure, with a cutoff of 450 eV, real-space projectors, Gaussian smearing of 0.05 eV, a shifted 2×2 mesh, and the Coulomb kernel cut off across the vacuum. The PAW files are Si_GW, Ge_d, H, O and Ru. Each energy is the difference of two self-consistent total energies, with and without the hole (ΔSCF). The hole is spherical and has no spin, and the rest of the core is frozen. The runs have no spin. The electron leaves the slab. Our own classical correction turns the thin slab, with a hole in every cell, into a thick solid with one hole. It treats the hole as a charge in a layered dielectric (after Komsa and Pasquarello, Phys. Rev. Lett. 110, 095505, 2013), whose permittivity is the slab's own answer to a field in r²SCAN. With a hole the bands' fillings are held, with few or no empty bands, so VASP's warnings of too few bands and of their order are expected. The energy is minimised until a step gains under 3 meV, or for at most 16 steps (twice, if those still gain over 30), in PBEsol from the ground state's orbitals, and then in each other functional from the last one's. That aims at the state which grows out of the ground state, though where the hole pulls an empty level down, electrons can drift into it. Ge's 3d shell is in the valence, so a hole in its 3p shell stands in for one in 3d. HSE06 took one point of that mesh, plus r²SCAN's change from there to the whole mesh. Charges are Bader's, from critic2, and count the hole's own. They're only a rough guide to a shift, since a hole makes its atom's basin swell, and the border between two atoms of one element moves easily. So a species' gain of Bader electrons overstates what the hole draws from the slab, most of all where its atom is bonded to the surface. A bond here is a distance within about 0.4 Å of the sum of two covalent radii.", "scale": "The calculation gives only differences, so each functional is made to match one measured line of each element, which no shift depends on: Ru 3d5/2 at 280 eV from the Fermi level in ruthenium (as given by the X-Ray Data Booklet), with HSE06 made to match r²SCAN on RuCp2 gas instead; O 1s at 539.9 eV in H2O gas (as given by Ozaki et al., 2016); Si 2p3/2 at 107.1 eV in SiH4 gas (our estimate from the 107.3 eV that Ozaki et al., 2016 give for Si 2p, which we take for the doublet's centre); Ge 3d5/2 at 36.85 eV in GeH4 gas (our estimate from the unresolved doublet's 36.9 eV in Perry and Jolly, 1973, on a later calibration). ", "known_errors": "Our lab check was on bare and ended faces of Si, Ge, diamond and SiC, small organic molecules on Si and Ge, and bare III–V faces. r²SCAN missed 31 measured shifts between two lines of one element in one sample by 0.12 eV on average, or 25% of their mean size (HSE06 by 0.12 eV and PBEsol by 0.14 eV), and by 0.6 at most, and had the right sign in 24 of the 25 of 0.2 eV or more. It missed 6 distances between lines of unlike elements by 0.17 eV on average, or 0.06% (HSE06 by 0.16 eV and PBEsol by 0.24 eV), and by 0.3 at most. In a change of those from one species or surface to another it missed by 0.23 eV, or 25% of the changes' mean size. That met our own marks. It had no case like this one, with such a species on this sort of substrate, so these values' errors may be larger. A transition metal's own line in a compound is less sure: r²SCAN missed 6 measured shifts of Ti, Cr, Fe and Co between gases by 0.45 eV on average, or 18% (HSE06 by 0.30 eV). The scale of Ru is set in a metallic crystal, and carries over to other materials less well. On such scales r²SCAN's binding energies of gases were off from measurements by -0.1 to +0.1 eV for Sn, -1.2 to -0.3 eV for Ti, -1.1 to -0.3 eV for Cr, +0.3 to +0.4 eV for Fe and +0.2 to +0.9 eV for Co (at most 0.3%), and no other element was tested. A distance between such a line and another element's has that error too, and shifts between like compounds should be surer. On the molecules by which we chose the PAW files, r²SCAN's shifts differed on average from those of all-electron PySCF, whose whole core relaxes, by 0.34 eV for Ru (5%; 3 molecules; 0.07 eV in the final-state part alone), 0.03 eV for O (2%; 8 molecules; 0.05 eV in the final-state part alone), 0.18 eV for Si (7%; 6 molecules; 0.11 eV in the final-state part alone) and 0.04 eV for Ge (1%; 5 molecules; 0.10 eV in the final-state part alone). In tests on a few insulators and semiconductors, a line moved by 0.03 eV on average and 0.16 at most with the holes twice as far apart, at the same coverage (21 holes, in PBEsol); by 0.03 eV on average and 0.10 at most with a thicker slab (9 holes, in PBEsol); by 0.01 eV on average and 0.08 at most with a finer k-mesh (15 holes, in PBEsol); by 0.03 eV on average and 0.13 at most with a cutoff of 600 eV and exact projectors (9 holes, in r²SCAN). Between our thin slabs of one compound, the distance of the substrate's own lines from each other varies by up to about 0.4 eV (0.7 in SrTiO₃). No shift of a surface species from a free molecule was checked against measurements, and such a one also has the error of the face's vacuum level. The lines are for this coverage, and include the field of the species in the other cells. In three PBEsol tests outside metals, a quarter of the coverage moved a line by 0.14 to 0.37 eV, or 14 to 27% of the species' change to the vacuum level. A line also depends on its structure: bonds 0.02 Å shorter moved one molecule's Hf 4f by 0.22 eV.", "substrate": {"about": "Its own lines are of a hole on one atom near the clean slab's middle, which is only 6 Å under its outermost atoms, moved by their initial-state shifts to the mean of that element's atoms there.", "binding_energy_eV": {"Si 2p3/2": {"r²SCAN": 103.64, "HSE06": 103.74, "PBEsol": 103.76}, "Ge 3d5/2": {"r²SCAN": 33.32, "HSE06": 33.42, "PBEsol": 33.37}}, "standard_deviation_of_those_atoms'_levels_in_r²SCAN_eV": {"Si": 0.15, "Ge": 0.1}, "electronic_permittivity_in_the_slab's_middle_in_r²SCAN": 12.9, "change_of_the_vacuum_level_from_the_clean_face's_in_r²SCAN_eV": 0.72}, "lines": [{"line": "Ru 3d5/2", "atom": "Ru1", "which_is": "Ru in RuO4, bonded to 4 O", "atoms_like_it_with_itself": 1, "bond_lengths_ang": {"O": [1.67, 1.68, 1.89, 1.91]}, "height_over_the_clean_face's_outermost_heavy_atom_ang": 1.9, "rerun": "So r²SCAN and HSE06 were run again from r²SCAN's own ground state, which stops sooner, with less of that transfer, and those are the values here. Where a transfer is real, the first value may be the better one. PBEsol's correction for the images takes the new dipole too. At first r²SCAN gave 288.23 eV.", "doubt": "Its energy was slow to settle, probably as electrons drifted into a level that the hole pulls down. So every functional's value may include some or all of that transfer, and a measured line may be split, or lie higher. The functionals differ by over 1 eV, which is far more than usual.", "binding_energy_eV": {"r²SCAN": 288.69, "HSE06": 289.12, "PBEsol": 288.06}, "shifts": [{"from": "free RuO4's Ru bonded to 4 O", "eV": {"r²SCAN": -6.96, "HSE06": -7.09, "PBEsol": -6.79}, "initial-state_part_in_r²SCAN_eV": -3.79, "final-state_part_in_r²SCAN_eV": -3.17}], "in_r²SCAN": {"bader_charge_without_and_with_the_hole_e": [1.85, 1.46], "species'_gain_of_bader_electrons_with_the_hole": 0.68, "correction_for_the_hole's_images_already_included_eV": 2.57}}, {"line": "O 1s", "atom": "O2", "which_is": "O in RuO4, bonded to Ru, and to Si of the surface", "atoms_like_it_with_itself": 2, "bond_lengths_ang": {"Ru": [1.89], "surface Si": [1.75]}, "height_over_the_clean_face's_outermost_heavy_atom_ang": 0.6, "doubt": "Its energy was slow to settle, probably as electrons drifted into a level that the hole pulls down. So every functional's value may include some or all of that transfer, and a measured line may be split, or lie higher. ", "binding_energy_eV": {"r²SCAN": 534.91, "HSE06": 534.99, "PBEsol": 535.04}, "shifts": [{"from": "free RuO4's O bonded to Ru", "eV": {"r²SCAN": -4.4, "HSE06": -4.39, "PBEsol": -4.38}, "initial-state_part_in_r²SCAN_eV": -2.54, "final-state_part_in_r²SCAN_eV": -1.86}], "in_r²SCAN": {"bader_charge_without_and_with_the_hole_e": [-1.15, -0.76], "species'_gain_of_bader_electrons_with_the_hole": 0.38, "range_of_the_like_atoms'_initial-state_shifts_from_this_one_eV": [0.0, 0.15], "correction_for_the_hole's_images_already_included_eV": 2.69}}, {"line": "O 1s", "atom": "O3", "which_is": "O in RuO4, bonded to Ru", "atoms_like_it_with_itself": 2, "bond_lengths_ang": {"Ru": [1.67]}, "height_over_the_clean_face's_outermost_heavy_atom_ang": 2.8, "rerun": "So r²SCAN and HSE06 were run again from r²SCAN's own ground state, which stops sooner, with less of that transfer, and those are the values here. Where a transfer is real, the first value may be the better one. PBEsol's correction for the images takes the new dipole too. At first r²SCAN gave 534.59 eV.", "doubt": "Its energy was slow to settle, probably as electrons drifted into a level that the hole pulls down. So every functional's value may include some or all of that transfer, and a measured line may be split, or lie higher. ", "binding_energy_eV": {"r²SCAN": 534.94, "HSE06": 534.83, "PBEsol": 535.03}, "shifts": [{"from": "free RuO4's O bonded to Ru", "eV": {"r²SCAN": -4.38, "HSE06": -4.55, "PBEsol": -4.39}, "initial-state_part_in_r²SCAN_eV": -1.64, "final-state_part_in_r²SCAN_eV": -2.74}], "in_r²SCAN": {"bader_charge_without_and_with_the_hole_e": [-0.62, -0.44], "species'_gain_of_bader_electrons_with_the_hole": 0.6, "correction_for_the_hole's_images_already_included_eV": 2.69}}, {"line": "Si 2p3/2", "atom": "Si4", "which_is": "surface Si bonded to O and 2 Ge, and to 2 O of the species", "atoms_like_it_with_itself": 1, "bond_lengths_ang": {"O": [1.77], "Ge": [2.46, 2.53], "species O": [1.68, 1.75]}, "height_over_the_clean_face's_outermost_heavy_atom_ang": -0.8, "binding_energy_eV": {"r²SCAN": 105.44, "HSE06": 105.56, "PBEsol": 105.34}, "shifts": [{"from": "the substrate's own line", "eV": {"r²SCAN": 1.81, "HSE06": 1.82, "PBEsol": 1.58}, "initial-state_part_in_r²SCAN_eV": 1.08, "final-state_part_in_r²SCAN_eV": 0.73}], "in_r²SCAN": {"bader_charge_without_and_with_the_hole_e": [2.17, 1.73], "correction_for_the_hole's_images_already_included_eV": 2.54}}, {"line": "Ge 3d5/2", "atom": "Ge5", "which_is": "surface Ge bonded to O, 2 Si and Ge", "atoms_like_it_with_itself": 1, "bond_lengths_ang": {"O": [2.01], "Si": [2.4, 2.41], "Ge": [2.43]}, "height_over_the_clean_face's_outermost_heavy_atom_ang": -3.0, "binding_energy_eV": {"r²SCAN": 34.27, "HSE06": 34.44, "PBEsol": 34.22}, "shifts": [{"from": "the substrate's own line", "eV": {"r²SCAN": 0.96, "HSE06": 1.02, "PBEsol": 0.85}, "initial-state_part_in_r²SCAN_eV": 0.82, "final-state_part_in_r²SCAN_eV": 0.14}], "in_r²SCAN": {"bader_charge_without_and_with_the_hole_e": [0.12, -0.24], "correction_for_the_hole's_images_already_included_eV": 2.34}}, {"line": "O 1s", "atom": "O6", "which_is": "surface O bonded to H, Si and Ge", "atoms_like_it_with_itself": 1, "bond_lengths_ang": {"H": [0.97], "Si": [1.77], "Ge": [2.01]}, "height_over_the_clean_face's_outermost_heavy_atom_ang": -1.4, "binding_energy_eV": {"r²SCAN": 537.29, "HSE06": 537.3, "PBEsol": 537.2}, "in_r²SCAN": {"bader_charge_without_and_with_the_hole_e": [-1.42, -0.92], "correction_for_the_hole's_images_already_included_eV": 2.46}}], "agreement_of_the_functionals": {"shifts_whose_sign_they_agree_on": 5, "shifts_whose_sign_they_disagree_on": 0, "their_mean_span": "0.18 eV, or 5% of the shifts' mean size"}, "clean_face's_top_atoms'_binding_energies_in_r²SCAN_eV": ["O bonded to H and Si, 0.0 Å deep: 536.54", "Si bonded to O and 3 Ge, 1.5 Å deep: 104.56", "Ge bonded to H, 2 Ge and Si, 1.5 Å deep: 33.49", "Si bonded to O, Si and 2 Ge, 1.6 Å deep: 104.53", "Si bonded to O, 2 Si and Ge, 1.6 Å deep: 104.51", "Ge bonded to H, 2 Si and Ge, 1.6 Å deep: 33.48", "Ge bonded to H and 3 Si, 1.6 Å deep: 33.52", "Ge bonded to Si and 3 Ge, 2.7 Å deep: 33.27"], "structure": {"about": "In Å, with z along the outward normal. The atoms with lines are numbered, and the rest of the species and the slab's nearest atoms follow.", "cell_ang": [[11.067, 0.0, 0.0], [0.0, 11.067, 0.0], [0.0, 0.0, 24.0]], "atoms": ["Ru1 0.00 0.00 0.00", "O2 -1.27 -0.30 -1.36", "O3 -0.41 1.39 0.85", "Si4 -0.29 0.14 -2.74", "Ge5 -1.30 -2.26 -4.90", "O6 -0.31 -1.54 -3.30", "O 0.93 0.43 -1.61", "O 0.56 -1.46 0.62", "H -0.66 -2.07 -2.57", "Si -2.48 -0.62 -6.20", "Si 0.36 -3.54 -6.08", "Ge -3.13 -3.01 -3.48", "Ge -2.07 1.71 -3.40", "Ge 1.41 0.73 -4.53", "H 2.95 2.38 -2.02", "H -2.69 2.27 -2.11", "H -2.51 -3.31 -2.10", "H -4.43 -0.34 -1.36", "Ge 2.51 2.64 -3.46"]}, "run_times": ["the ground state of a slab in VASP, in PBEsol and then r²SCAN, with its answer to a field (89 atoms): 1,053 s on 16 vCPUs (Intel Xeon).", "the ground state of a slab in VASP, in PBEsol and then r²SCAN and then HSE06 (89 atoms): 1,159 s on 16 vCPUs (Intel Xeon).", "a core hole of a slab in VASP, in PBEsol and then r²SCAN, 6 runs (89 atoms): 432 to 709 s each on 16 vCPUs (AMD EPYC, Intel Xeon).", "a core hole of a slab in VASP, in PBEsol and then r²SCAN and then HSE06, 6 runs (89 atoms): 982 to 1,509 s each on 16 vCPUs (AMD EPYC, Intel Xeon).", "a core hole of a slab in VASP, in r²SCAN, 2 runs (89 atoms): 463 to 808 s each on 16 vCPUs (AMD EPYC).", "a core hole of a slab in VASP, in r²SCAN and then HSE06, 2 runs (89 atoms): 2,343 to 2,487 s each on 16 vCPUs (AMD EPYC)."]}